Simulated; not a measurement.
{"fragment": "SiH3I", "formula": "SiH3I", "face": "TaSi₂(10-12)", "about": "Part of a network of reactions for the thermal atomic layer deposition of TaSi2 on itself. The slab was cut from the crystal at rev-vdW-DF2's lattice (a = 4.800, c = 6.586 Å), and is 7.6 Å thick, with its lowest 52% of atoms held and Si outermost. In rev-vdW-DF2 it had the lowest surface energy of 24 endings of 6 low-index faces that aren't polar, each in its smallest cell, at chemical potentials midway between those of the film's equilibria with its two neighbouring solids. In rev-vdW-DF2's tests of this slab with Cl, CO and an adatom, a finer k-mesh than the energies' moved an energy of adsorption by up to 0.009 eV (0.6%), a wider cell (where the site was the same) by 0.01 eV (0.7%), and more held layers by 0.06 eV (3.8%), where the percentages are of those energies' mean size.", "method": "Plane-wave PAW DFT. rev-vdW-DF2 made the structures and vibrations, from starts that learned potentials proposed, and r²SCAN+rVV10, optB88-vdW and RPBE are single points on those structures. optB88-vdW is close kin to rev-vdW-DF2, so their agreement shows little, and RPBE has no dispersion, so it binds large fragments too weakly. A star marks what is adsorbed. Each fragment is alone in its cell on a clean face, where a film that grows is crowded and rough. Energies are electronic, with no zero-point energy unless they say so. The slab is Ta27Si60, with its lowest 45 atoms held, in a cell of 1.53 nm² by 25 Å, with a dipole correction. Its k-mesh is 2×2 shifted for structures and 3×3 shifted for energies, which are extrapolated from a Gaussian smearing of 0.2 eV. Each energy had a search for lower electronic states. rev-vdW-DF2's also tested for a magnet, and the other methods have spin only where it found one. Free molecules and solids were relaxed in rev-vdW-DF2 too, in cells and meshes of their own, and each method has one cutoff for them and the slab. Atoms count as bonded within 1.22 times the sum of their covalent radii plus 0.1 Å, and hollows of different stacking aren't told apart. Wavenumbers are with the slab held still, so by the reduced mass the stretch of a bond to one of its atoms is too low, by up to about half where that atom is much the lighter.", "search": "The learned potential PET-MAD relaxed 40 starts, which were made by bringing the free molecule down onto the face, so a form that lies behind a barrier isn't among them. It then tried 16 changes to the lowest. Another learned potential relaxed 96 more starts. DFT relaxed 5 of the proposed structures.", "known_errors": ["Against 9 binding energies of H, O and small molecules on Ru, Rh and Ir, derived from measurements, the mean absolute error was 0.33 eV (29% of the mean size) in rev-vdW-DF2, 0.49 (43%) in r²SCAN+rVV10, 0.33 (29%) in optB88-vdW and 0.29 (25%) in RPBE. In rev-vdW-DF2, all of them were too strong. RPBE's error is mostly that of NH₃ and two alkanes, which it binds too weakly or not at all. In rev-vdW-DF2, 7 differences between them of over 0.2 eV (0.61 on average) were 25% off, and 100% had the right sign. So rev-vdW-DF2 missed our pass mark (0.2 eV and 25%, with differences under 50% off and 85% right in sign). Trends between faces are barely tested. No measured case had a halogen, a precursor or a large ligand, or was on Mo or a compound.", "A random 75 early fragments were searched again, about three times as hard and from another seed. In rev-vdW-DF2 that found a state over 0.1 eV lower (3% of a mean formation energy) in 6 of them, by at most 0.8 eV. The larger ones among them had had about 50 to 65 starts on PET-MAD, where later ones have 112."], "first_starts_that_became_something_else_on_PET-MAD": {"SiH3* + I*": 5, "SiH2* + H* + I*": 4, "SiH2I* + H*": 1}, "adsorption_energy_eV": {"reaction": "SiH3I(g) → SiH3I*", "rev-vdW-DF2": -0.42, "r²SCAN+rVV10": -0.43, "optB88-vdW": -0.44, "RPBE": 0.29, "range": "0.73 eV, 185% of their mean size (0.02 eV without RPBE)", "signs": "differ, but only by RPBE's"}, "formation_energy_eV": {"reaction": "SiH4(g) + HI(g) → SiH3I* + H2(g)", "rev-vdW-DF2": -1.07, "r²SCAN+rVV10": -1.12, "optB88-vdW": -1.11, "RPBE": -0.33, "range": "0.79 eV, 87% of their mean size (0.05 eV without RPBE)", "signs": "agree"}, "desorption": {"about": "Whole, by detailed balance with an ideal gas, assuming that every collision sticks with no barrier, on 15 sites a nm². It may react sooner. The adsorbate's atoms vibrate harmonically on a rigid slab, with imaginary modes and those under 50 cm⁻¹ raised to that, which understates the entropy of what is loosely bound.", "°C": [200, 300, 400], "rev-vdW-DF2_zero_point_change_on_adsorbing_eV": 0.01, "free_energy_of_adsorption_at_10_Pa_eV": {"rev-vdW-DF2": [0.73, 0.95, 1.17], "r²SCAN+rVV10": [0.72, 0.94, 1.17], "optB88-vdW": [0.71, 0.93, 1.15]}, "log10_rate_constant_per_s": {"rev-vdW-DF2": [11.5, 12.1, 12.5], "r²SCAN+rVV10": [11.5, 12.1, 12.5], "optB88-vdW": [11.3, 12.0, 12.4], "range": [0.2, 0.1, 0.1]}, "unbound_at_this_structure_or_too_weakly_bound_for_a_rate_in": ["RPBE"]}, "in_rev-vdW-DF2": {"bonded": "I to 1 Ta", "bonds_to_the_slab_Å": {"I5–Ta(s)": [3.12]}, "own_bonds_Å": {"Si1–H2": 1.49, "Si1–H3": 1.49, "Si1–H4": 1.49, "Si1–I5": 2.51}, "bader_charge_e": 0.04, "bader_charges_e": {"Si1": 2.43, "H2": -0.64, "H3": -0.64, "H4": -0.64, "I5": -0.48}, "work_function_eV": {"clean": 4.94, "with_it": 4.4}, "d_band_centre_of_the_bonded_atoms_when_clean_eV": 0.62, "largest_move_of_a_slab_atom_Å": 0.09, "wavenumbers_cm-1": "35 36 45 59 71 125 307 529 538 819 895 898 2154 2187 2192", "poses_and_their_eV_above_it_on_the_structures_mesh": [["I to 1 Ta", 0.0], ["no bond to the slab", 0.02], ["I to 1 Ta", 0.04]], "structure_Å": "Si1 0.00 0.00 3.12; H2 0.72 1.01 2.29; H3 0.46 -1.39 2.84; H4 0.04 0.31 4.57; I5 -2.41 0.09 2.42; Ta(s) -2.17 -0.11 -0.69"}, "run_times": ["a search for a fragment's poses with the learned potential PET-MAD (92 atoms): 354 s on 16 vCPUs (AMD EPYC).", "relaxations with a learned potential, and not DFT (92 atoms): 11 s on one shared H100.", "rev-vdW-DF2 relaxation of a slab, 6 runs (87 to 92 atoms): 36 to 350 s each on 16 vCPUs (AMD EPYC).", "rev-vdW-DF2 single point on a slab, with a search for lower electronic states, 3 runs (87 to 92 atoms): 24 to 728 s each on 16 vCPUs (AMD EPYC).", "r²SCAN+rVV10 single point on a slab, with a search for lower electronic states, 2 runs (87 to 92 atoms): 135 to 241 s each on 16 vCPUs (AMD EPYC, Intel Xeon).", "optB88-vdW single point on a slab, with a search for lower electronic states, 2 runs (87 to 92 atoms): 43 to 82 s each on 16 vCPUs (AMD EPYC).", "RPBE single point on a slab, with a search for lower electronic states, 2 runs (87 to 92 atoms): 48 to 67 s each on 16 vCPUs (AMD EPYC).", "rev-vdW-DF2 force constants of an adsorbate by finite differences in the DFT code (92 atoms): 654 s on 16 vCPUs (AMD EPYC)."]}